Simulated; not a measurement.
{"formula": "NdBr3", "space_group": "Cmcm", "property": "Seebeck coefficient against doping and temperature", "of": {"carriers": "holes"}, "method": {"name": "Boltzmann equation at a constant relaxation time, on r²SCAN's bands with spin–orbit coupling and without rVV10", "program": "VASP 6.6.1 and BoltzTraP2 26.3.1", "known_error": "In our only tests with gaps over 1 eV in r²SCAN, on three oxides and TiCoSb, whose gaps reach 2.2 eV, it fell short of all 14 measured coefficients, typically by a third. Our checks add no k-points between the lines that a note describes, so a value can occasionally be off by several times what they show, above all where many bands cross near an edge, as in a supercell."}, "notes": ["The bands are VASP's, with its own PAW files, since our DFT code can't give spin–orbit coupling with the PAW files that we made to hold 4f in the core. So their gap without the coupling can differ from the ground state's.", "Each mass is that of one parabolic band with as many holes and the same conductivity or Seebeck coefficient.", "The values without an axis are for grains of all orientations side by side.", "While one sign of carrier conducts, the coefficient depends on how the relaxation time changes with energy, and not on its length. The second set of values has scattering in proportion to the density of states, which in doped crystals missed measurements by more, nearly always falling short, and sometimes had the wrong sign.", "The highest power factor is sought among the dopings of 10¹⁷ to 10²¹ per cm³ that give the coefficient the carriers' own sign, and leave the Fermi level within 0.5 eV of the gap.", "Doping only moves the Fermi level in the static crystal's bands, which is crude at 10²¹ per cm³. Phonon drag and polarons are left out, and whether the crystal can be so doped or so heated isn't calculated.", "The remaining notes are on the crystal's structure and ground state.", "Nd is calculated as trivalent, with its 4f electrons held in the core, so their moment and levels are left out. Its PAW file is pslibrary's, regenerated with an added f projector that was set by agreement with VASP.", "The gap in r²SCAN+rVV10 is usually too narrow, but the 4f levels that are left out, above all Pr's and Tb's, can really lie inside a wide gap, and make the real one narrower still."], "structure": {"cell": {"a": 4.113, "b": 12.658, "c": 9.165}, "sites": [["Nd", "4c", 0, 0.2433, 0.25], ["Br", "4c", 0, 0.5801, 0.25], ["Br", "8f", 0, 0.1447, 0.5648]], "relaxed_in": "r²SCAN+rVV10", "starting_structure": "a calculated one from the Materials Project"}, "values": {"net_doping_per_cm3": [1e+18, 1e+19, 1e+20, 1e+21], "seebeck_coefficient_microvolt_per_K": {"300 K": [512, 316, 141, 41], "600 K": [612, 415, 226, 84], "900 K": [676, 478, 284, 122]}, "seebeck_coefficient_with_scattering_by_density_of_states_microvolt_per_K": {"300 K": [454, 259, 91, 4], "600 K": [546, 348, 160, 21], "900 K": [602, 404, 210, 47]}, "seebeck_coefficient_by_axis_microvolt_per_K": {"a": {"300 K": [525, 330, 157, 57], "600 K": [641, 444, 255, 116], "900 K": [717, 519, 326, 164]}, "b": {"300 K": [509, 313, 139, 26], "600 K": [604, 407, 217, 71], "900 K": [667, 469, 276, 120]}, "c": {"300 K": [510, 314, 139, 40], "600 K": [608, 410, 221, 77], "900 K": [667, 469, 275, 108]}}, "conductivity_over_relaxation_time_1e18_per_ohm_m_s": {"300 K": [0.03, 0.29, 2.7, 18], "600 K": [0.024, 0.24, 2.3, 16], "900 K": [0.02, 0.2, 1.9, 15]}, "conductivity_over_relaxation_time_by_axis_1e18_per_ohm_m_s": {"a": {"300 K": [0.011, 0.11, 1.1, 10], "600 K": [0.011, 0.11, 1.1, 10], "900 K": [0.01, 0.1, 1.0, 9.9]}, "b": {"300 K": [0.015, 0.15, 1.3, 7.7], "600 K": [0.012, 0.12, 1.1, 7.0], "900 K": [0.0093, 0.093, 0.89, 6.3]}, "c": {"300 K": [0.063, 0.62, 5.6, 35], "600 K": [0.05, 0.5, 4.7, 32], "900 K": [0.04, 0.4, 3.8, 28]}}, "fermi_level_below_the_valence_band_top_eV": {"300 K": [-0.09, -0.03, 0.05, 0.23], "600 K": [-0.24, -0.12, 0.01, 0.22], "900 K": [-0.42, -0.24, -0.06, 0.18]}, "conductivity_mass_in_electron_masses": {"300 K": [0.95, 0.96, 1.0, 1.6], "600 K": [1.2, 1.2, 1.2, 1.7], "900 K": [1.4, 1.4, 1.5, 1.9]}, "seebeck_mass_in_electron_masses": {"300 K": [1.2, 1.2, 1.2, 1.4], "600 K": [1.3, 1.3, 1.3, 1.5], "900 K": [1.4, 1.4, 1.4, 1.5]}, "highest_power_factor_over_relaxation_time_1e10_W_per_m_K2_s": {"300 K": 5.4, "600 K": 14, "900 K": 23}, "doping_at_that_power_factor_per_cm3": {"300 K": 1e+20, "600 K": 3e+20, "900 K": 6e+20}, "seebeck_coefficient_at_that_power_factor_microvolt_per_K": {"300 K": 136, "600 K": 144, "900 K": 152}, "gap_of_these_bands_eV": 2.92}, "ground_state": {"method": "r²SCAN+rVV10", "program": "our DFT code", "energy_above_hull_meV_per_atom": 0, "magnetic_order_without_4f_moments": "none"}, "notes_on_the_results": {"notes": ["The bands have a gap of 2.92 eV, against a gap of 3.03 eV without spin–orbit coupling. The 4f electrons of Nd are held in the core. That leaves out their moments, which would scatter the carriers, and their levels, which may lie in the gap and trap them.", "Within 0.3 eV of their top, the valence bands have maxima at Γ (one valley).", "The sums count the calculated bands' states within 1.2 eV of the band edges, with BoltzTraP2's limit on the Fermi function's argument (fd._FD_XMAX) set to 60. For the second set, our script finds the mean squared velocity at each energy in bins of 0.005 meV, on up to eight randomly shifted k-meshes.", "BoltzTraP2 interpolated the bands from 415 k-points that symmetry leaves distinct, and misses further points near the edges by about 1 meV. The crystal's lattice planes lie up to 9.2 Å apart, so each k-point near a band edge was put on a line of 12 across the zone, at right angles to those planes. As a check, the sums were repeated with lines of half as many, and with a Fourier series that is smoother from one line to the next, each time with other random shifts. That changes the given tables of Seebeck coefficients and conductivities by 2% or less, with a coefficient's size taken as at least 86 μV/K and at most 500."]}, "run_times": {"this_property": ["VASP, r²SCAN single point, 2 runs (8 atoms): 60 s (24 k-points, light settings) and 2.6 min (96 k-points) on 4 vCPUs (AMD EPYC).", "VASP, r²SCAN single point with band energies (8 atoms, 48 k-points, bands at 71 k-points): 6.0 min on 4 vCPUs (AMD EPYC).", "VASP, r²SCAN+SOC single point with band energies, 5 runs (8 atoms, 48 k-points): from 5.0 min (bands at 35 k-points) to 24 min (bands at 139 k-points) on 16 vCPUs, summing to 72 min.", "BoltzTraP2, band interpolation and Boltzmann transport, 3 runs (8 atoms, 10 bands): from 16 s (415 irreducible k-points) to 17 s (281 irreducible k-points) on 4 vCPUs (Intel Xeon), summing to 49 s.", "BoltzTraP2, band interpolation and search for valleys (8 atoms, 10 bands, 142 irreducible k-points): 2 s on 4 vCPUs (Intel Xeon).", "Together these used 20 vCPU-hours."]}}